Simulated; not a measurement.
{"formula": "AgCl", "space_group": "Fm-3m", "property": "a first look at the mean thermal expansion and, from orthorhombic up, each axis's", "method": {"name": "quasi-harmonic phonons in a learned potential, starting from the crystal as relaxed in r²SCAN", "program": "the learned potential PET-OMat", "settings": {"potential": "PET-OMat"}, "run_in": "PET-OMat", "in_general": "The potential, not DFT, relaxes the crystal, whose phonons are calculated with it pulled and pushed. Grüneisen's relation gives the expansion, at the volume of 0 K. A potential's phonons can change erratically with strain. Which axis expands most is often wrong. The potential gives the forces and stresses. Our own scripts relax the crystal and take its compliance and force constants by finite differences, phonopy interpolates those, and the scripts sum over the modes."}, "values": {"mean_linear_thermal_expansion_at_300_K_by_a_learned_potential_in_10⁻⁶/K": null, "mean_linear_thermal_expansion_from_300_to_1000_K_by_a_learned_potential_in_10⁻⁶/K": null, "mean_Grüneisen_parameter_at_300_K_by_a_learned_potential": null, "thermal_pressure_coefficient_at_300_K_by_a_learned_potential_in_MPa/K": null, "Reuss_bulk_modulus_at_300_K_by_a_learned_potential_in_GPa": null, "heat_capacity_at_constant_pressure_at_300_K_by_a_learned_potential_in_J/(K·mol_of_atoms)": null, "thermal_expansion_along_a_at_300_K_by_a_learned_potential_in_10⁻⁶/K": null, "thermal_expansion_along_b_at_300_K_by_a_learned_potential_in_10⁻⁶/K": null, "thermal_expansion_along_c_at_300_K_by_a_learned_potential_in_10⁻⁶/K": null}, "structure": {"cell": {"a": 5.545}, "sites": [["Ag", "4a", 0, 0, 0], ["Cl", "4b", 0.5, 0.5, 0.5]], "relaxed_in": "r²SCAN", "starting_structure": "a measured one from the Crystallography Open Database"}, "notes_on_the_results": {"notes": ["Thermal expansion, quasi-harmonic to first order, in the learned potential PET-OMat, which learned PBE. The potential itself relaxed the crystal, to 21.96 Å³ per atom, and every value here is for that structure, which DFT didn't relax. The expansion isn't settled, since some modes change so steeply with strain that the approximation fails by 300 K, as it does near a soft mode or in a very anharmonic crystal. Taken at face value it gives a mean linear coefficient of 47.5 × 10⁻⁶/K. The numbers that follow may be far off, and aren't counted as results. The phonons are on a dense mesh, with the crystal pulled and pushed a little. It leaves out electrons, spins, defects, melting and other changes of phase, and any anharmonicity beyond the modes' shift with strain.", "At 300 K the mean linear coefficient is 47.5 × 10⁻⁶/K. The mean coefficient is 42.4 at 100 K, 46.6 at 200 K and 47.8 at 400 K. By 500 K its mean length has changed by over 1.7%, beyond which this first-order theory isn't trusted. At face value, and if the crystal stays solid, it gives an average of 48.0 from 300 to 1000 K, which isn't counted as a result. The modes and the stiffness are kept as at 0 K, so a real crystal's coefficient usually rises further when hot.", "At 300 K the coefficient is the mean Grüneisen parameter, 3.22, times the heat capacity, 1.83 J/(K cm³), over three times the bulk modulus, 41.4 GPa by Reuss's bound, all at the volume that zero-point motion gives at 0 K. The first two multiply to the thermal pressure coefficient, by which the pressure rises at fixed volume: 5.90 MPa/K.", "The lowest third of the modes, at 38 cm⁻¹ on average and with 78% of their kinetic energy on Ag, have a Grüneisen parameter of 3.31, and add 16.5 × 10⁻⁶/K to the mean coefficient. For the middle third (75 cm⁻¹, 65% on Ag) those are 3.59 and 17.8, and for the highest (145 cm⁻¹, 93% on Cl) 2.73 and 13.1.", "Zero-point motion changes the static crystal's volume by +0.81%, and warming to 300 K by a further +3.66%. That takes the bulk modulus from the static crystal's 43.1 GPa to 33.9. The heat capacity at 300 K is 24.5 J/(K·mol of atoms) at constant volume, and 27.9 at constant pressure."]}, "run_times": {"this_calculation": ["The learned potential PET-OMat, relaxation (2 atoms): 12 s on 4 vCPUs (AMD EPYC).", "The learned potential PET-OMat, relaxation, and quasi-harmonic phonons in supercells (2-atom unit cell): 21 s on 4 vCPUs (AMD EPYC).", "Together these used 2.2 vCPU-minutes."]}}